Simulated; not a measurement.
{"formula": "CuGa2AsSe2", "space_group": "I-4m2", "property": "point defect", "of": {"defect": "Si on Ga's site"}, "method": {"name": "DD-RSH-CAM supercell at one k-point, with the atoms held where r²SCAN left them after a search in PBEsol, and corrected for its size", "program": "VASP 6.6.1, with our DFT code for the band gap and the permittivities, and pydefect 0.10.1 for the correction", "known_error": "Seventeen donors' levels were 0.19 eV from measured ones on average, but the six deeper than 0.1 eV were 0.4 off and the worst 1.7."}, "notes": ["Those differ slightly, which adds to the error of any difference between the runs, and can by itself fail a check.", "Charges from +1 to −1 were calculated, in a supercell of 54 atoms whose images lie 11.9 Å apart. There, at one mean-value k-point, away from Γ, VASP relaxed nine defect structures with PBEsol, and then, with r²SCAN, the best at each charge that the defect held. A relaxation stops, often at its first step in the second functional, once it is predicted to gain under 4 meV more in the first or 8 meV in the second, and that gain is counted. One that runs out of steps may have up to 50 meV left. The size correction (after Kumagai and Oba) uses a static permittivity of 11.2 to 12.2 by axis, from our DFT code's perturbation theory with r²SCAN. That functional gives this crystal a direct gap of only 0.19 eV, so the permittivity is a rough one, from a coarse k-mesh that avoids the points of high symmetry.", "A shallow level's depth isn't the hybrid's own, since the model takes its mass and permittivity from the study in r²SCAN.", "The remaining notes are on the crystal's structure and ground state.", "r²SCAN puts Cu's and Ag's filled d levels too high, so such a compound's gap is typically 0.6 to 1.1 eV too narrow, and can close."], "caution": "Some of these results are doubtful; see the notes after them.", "values": {"host_band_gap_eV": 1.19, "stable_charges": [1, 0], "transition_levels": [{"charges": "+1/0", "above_valence_band_eV": 1.19, "below_conduction_band_eV": 0.0, "kind": "shallow donor"}]}, "structure": {"cell": {"a": 3.963, "c": 16.921}, "sites": [["Cu", "2a", 0, 0, 0], ["Ga", "4e", 0, 0, 0.3337], ["As", "2c", 0, 0.5, 0.25], ["Se", "4f", 0, 0.5, 0.5803]], "relaxed_in": "r²SCAN", "starting_structure": "a calculated one, made by putting other elements into a structure from the Materials Project or the Crystallography Open Database and relaxing it with the learned potential PET-OMat"}, "ground_state": {"method": "r²SCAN", "program": "our DFT code", "energy_above_hull_meV_per_atom": 12, "magnetic_order": "none"}, "notes_on_the_results": {"notes": ["VASP then ran DD-RSH-CAM on four of the defect's structures and on the perfect cell, with the atoms held. Those are the states that were stable in r²SCAN or might become so, and the hybrid hasn't tested any other charge. The valence-band top is the perfect cell's highest level, moved by r²SCAN's step from its k-point to the true top, and the gap of 1.2 eV is DD-RSH-CAM's by our DFT code. DD-RSH-CAM's share of exact exchange falls from 100% at short range to 9% at long range, which is the inverse of the crystal's electronic permittivity, and is half way between at 0.4 Å. In our tests DD-RSH-CAM gives Cu₂O its measured gap, but makes those of CuCl, CuBr and CuI 0.5 to 0.8 eV too wide.", "As the Fermi level rises through the gap, the defect's charge goes from +1 to 0. (+1/0) is shallow: no deeper state of its electron was found, and a hydrogen-like model with a calculated band mass of 0.086 free-electron masses binds it by under 0.01 eV. No negative state was found to be stable in the gap (though the crossing (+1/−1) lies only 0.44 eV inside the conduction band).", "Counting from the valence-band top, the study from r²SCAN's energies, in HSE06's gap of 0.9 eV, has (+1/0) shallow, under 0.01 eV from the conduction-band bottom by a hydrogen-like model.", "At a charge of +1, it has 2 Se at 2.37 Å and 2 As at 2.38 Å, where Ga had 2 As at 2.44 Å and 2 Se at 2.46 Å.", "With so narrow a gap in r²SCAN the bands are far from parabolic, so the band mass is rough, and so is a shallow level's depth. Only the nearest neighbours are listed, so longer bonds may be left out."]}, "run_times": {"this_property": ["Our DFT code, r²SCAN DFPT permittivity and Born charges with their ground state (6 atoms, 400 k-points, 3,200-point k-mesh for the density and further k-points of its own for the field's response): 57 s on 16 vCPUs (AMD EPYC).", "Our DFT code, RPA@r²SCAN dielectric matrix at one q-point with its ground state (6 atoms, 9 k-points, 1,193 empty bands, 150 eV screening cutoff): 34 s on 16 vCPUs (AMD EPYC).", "Our DFT code, DD-RSH-CAM single point (6 atoms, 147 k-points): 61 s on 16 vCPUs (AMD EPYC).", "Our DFT code, DD-RSH-CAM's screened stand-in single point with band energies (6 atoms, 147 k-points, bands at 1 k-point): 39 s on 16 vCPUs (AMD EPYC).", "Our DFT code, r²SCAN single point (6 atoms, 64 k-points): 6 s on 4 vCPUs (AMD EPYC).", "Our DFT code, HSE06 single point with band energies, 2 runs (6 atoms, 147 k-points): 45 s (bands at 1 k-point) and 72 s (bands at 3 k-points) on 16 vCPUs (AMD EPYC).", "Our DFT code, HSE06 single point (6 atoms, 147 k-points): 40 s on 16 vCPUs (AMD EPYC).", "Our DFT code, r²SCAN single point with band energies (6 atoms, 144 k-points, bands at 4 k-points): 8 s on 4 vCPUs (AMD EPYC).", "Our DFT code, r²SCAN DFPT permittivity and Born charges with their ground state (6 atoms, 64 k-points): 4.4 min on 4 vCPUs (AMD EPYC).", "Our DFT code, r²SCAN DFPT Γ-point phonons with their ground state (6 atoms, 64 k-points): 14 min on 4 vCPUs (AMD EPYC).", "pydefect, finite-size charge corrections, 15 runs: 2 to 3 s each on 4 vCPUs, summing to 32 s.", "Its runs, timed or not, include those on the perfect crystal, and the semilocal search for the defect's structures."]}}